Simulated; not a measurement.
{"formula": "Cu3Se2Cl", "space_group": "Cc", "property": "band gap", "method": {"name": "HSE06, without phonons or spin–orbit coupling", "program": "dft", "known_error": "In our tests HSE06 closed several narrow gaps, of up to 0.3 eV, and an optical one of 0.75 eV. A zero can also be false where the real crystal has a lower symmetry."}, "notes": ["The calculation keeps the crystal's symmetry, so it could miss a gap that needs orbitals or charges to order, or atoms to pair.", "The remaining notes are on the crystal's structure and ground state.", "r²SCAN binds monovalent Cu in halides too weakly against divalent Cu and the metal, by 0.3 to 0.5 eV for each Cu atom in our tests against measurement. So it makes the real CuCl, CuBr and CuI unstable, and halides with less Cu too stable."], "structure": {"cell": {"a": 6.715, "b": 11.581, "c": 6.615, "beta": 109.75}, "sites": [["Cu", "4a", 0, 0.0867, 0], ["Cu", "4a", 0.0078, 0.2557, 0.5025], ["Cu", "4a", 0.022, 0.411, 0.0082], ["Se", "4a", 0.1341, 0.421, 0.3813], ["Se", "4a", 0.1363, 0.2469, 0.8776], ["Cl", "4a", 0.1383, 0.0828, 0.3814]], "relaxed_in": "r²SCAN", "starting_structure": "a calculated one from the Alexandria database"}, "values": {"band_gap_eV": 0.0}, "ground_state": {"method": "r²SCAN", "program": "dft", "energy_above_hull_meV_per_atom": 23, "band_gap_eV": 0.0, "magnetic_order": "none"}, "run_times": {"this_property": ["HSE06 single point with band energies (12 atoms, 4×4×4 k-mesh, bands at 10 k-points): 96 s on 16 vCPUs (Intel Xeon).", "HSE06 single point (12 atoms, 4×4×4 k-mesh): 85 s on 16 vCPUs (Intel Xeon).", "Together these used 48 vCPU-minutes."]}}